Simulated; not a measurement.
{"formula": "Lu3Ga5O12", "space_group": "Ia-3d", "property": "point defect", "of": {"defect": "Ga vacancy", "site": ["Ga", "24d", 0.375, 0, 0.25]}, "method": {"name": "r²SCAN supercell at one k-point, searched from several starting structures in PBEsol, corrected for its size, and set against HSE06's band edges", "program": "VASP 6.6.1, with our DFT code for the band edges and the permittivity, and pydefect 0.10.1 for the correction"}, "notes": ["Only the nearest neighbours are listed, so longer bonds may be left out.", "The remaining notes are on the crystal's structure and ground state.", "The gap in r²SCAN is typically 20 to 30% too narrow, by our tests."], "caution": "Some of these results are doubtful; see the notes after them.", "structure": {"cell": {"a": 12.172}, "sites": [["Lu", "24c", 0.125, 0, 0.25], ["Ga", "16a", 0, 0, 0], ["Ga", "24d", 0.375, 0, 0.25], ["O", "96h", 0.0266, 0.0569, 0.6505]], "relaxed_in": "r²SCAN", "starting_structure": "a calculated one from the Materials Project"}, "values": {"stable_charges": null, "transition_levels": null, "formation_energy_with_fermi_level_at_valence_band_top_eV": null, "formation_energy_with_fermi_level_in_mid_gap_eV": null}, "ground_state": {"method": "r²SCAN", "program": "our DFT code", "energy_above_hull_meV_per_atom": 0, "magnetic_order": "none"}, "notes_on_the_results": {"notes": ["Charges from +3 to −3 were calculated, in a supercell of 80 atoms whose images lie 10.5 Å apart. There, at one mean-value k-point, away from Γ, VASP relaxed 48 defect structures with PBEsol, and then, with r²SCAN, the best at each charge that the defect held. A relaxation stops, often at its first step in the second functional, once it is predicted to gain under 4 meV more in the first or 8 meV in the second, and that gain is counted. One that runs out of steps may have up to 50 meV left. The size correction (after Kumagai and Oba) uses a static permittivity of 13.2. Of two sites it is on the one that is lowest at a charge of −3, by 0.67 eV in PBEsol. Its other charges were started only there, and on another site its levels may differ.", "The band edges are HSE06's, by our DFT code, 5.2 eV apart. Aligned by the mean electrostatic potential, HSE06's valence-band top lies 0.84 eV below r²SCAN's, and its conduction-band bottom 0.33 eV above r²SCAN's, whose gap is 4.04 eV with the supercell's settings. Unless it is said below, a deep level stays put while those edges move, so its depth changes by that edge's shift.", "The defect's levels aren't settled, since at a charge of −1 a run didn't finish or didn't settle.", "The study goes on without counting those runs of the defect, so none of the numbers below is settled. As the Fermi level rises through the gap, the defect's charge goes from +3 to +2, then +1, then −2, then −3. (+3/+2) lies 1.03 eV above the valence-band top and 4.17 eV below the conduction-band bottom. (+2/+1) lies 1.44 eV above the valence-band top and 3.77 eV below the conduction-band bottom. (+1/−2) isn't settled: at a charge of −1, a state that holds its hole may be missing. The charge of +1 may not be stable at all, since the state at a charge of −1 may lie lower. (−2/−3) lies 2.59 eV above the valence-band top and 2.62 eV below the conduction-band bottom: its hole traps itself on a single O (one with 1 Ga and 2 Lu neighbours). That comes from the closed shell's own orbital, counted from the band edge, which avoids the self-interaction that spreads such a carrier. This level moves with that edge, so HSE06's shift is no part of its depth.", "At a charge of −3, its 4 nearest O (at first 1.84 Å away) move about 0.15 Å outwards. At a charge of +1, one O atom nearby moves 1.7 Å, into the empty site, and then has 2 O at 1.44 to 1.48 Å. At a charge of +2, with one unpaired electron and 70% of the atoms' spin on two O, one O atom nearby moves 1.7 Å, into the empty site, and then has 2 O at 1.41 Å. At a charge of +3, one O atom nearby moves 1.6 Å, into the empty site, and then has 2 O at 1.44 Å, while one other O atom moves 1.5 Å towards the site, and 4 atoms have between them formed 3 O–O bonds of 1.42 to 1.45 Å. At a charge of −2 the defect has the trapped hole. 74% of its orbital is on one O. The O's bond to Ga, of 1.89 Å, lengthens by 0.07 Å, and its 2 bonds to Lu, of 2.15 Å, lengthen by between 0.15 and 0.22 Å.", "Formation energy, not settled: 4.09 eV with the Fermi level in mid-gap (0.52 eV at the valence-band top and −3.72 eV at the conduction-band bottom), under the conditions of growth that favour the defect most, with a chemical potential, counted from the element at 0 K, of −3.72 eV for Ga, in equilibrium with O₂ gas at 1000 K and 1 bar and solid Lu₂O₃ from the Materials Project. Under the conditions that favour it least, it costs 3.72 eV more. Where the energy is below zero, the defect would form until it had moved the Fermi level.", "At a charge of −2 the defect can capture an electron from the conduction-band bottom, which frees 2.62 eV. Its luminescence isn't settled, since its levels aren't, so these numbers are only for information. The atoms then move, by 3.2 amu^½ Å in mass-weighted distance, and give 1.21 eV to phonons, so the emission peaks at 1.40 eV. Of that relaxation, 0.40 eV is the correction for the cell's size, mostly for the ions' polarisation beyond it. The motion and its forces are only those within the cell. By the forces that set off that motion, the phonons' mean energy is 49 meV, and so the Huang–Rhys factor is 25. That makes the band 0.57 eV wide at half its height in the cold, and 0.67 eV at 300 K. The two states' parabolas cross 0.41 eV up, which is the classical barrier to capture without light. Any error in HSE06's gap passes into these energies.", "At a charge of −1 at least one starting structure didn't settle, or rearranged the whole cell, and is left out. At a charge of −1 or above, the vacancy's holes can bond the anions around it in many ways. So further starting structures brought those anions together, or moved one towards the empty site. The most promising new structures, if any, were also relaxed in r²SCAN, and count where it finds them clearly lower. A still lower one isn't ruled out.", "These further numbers aren't settled. A state at a charge of −1 isn't counted, since this method can't put a further, loosely held hole on the same footing as the trapped first one. If it is counted, then by r²SCAN's own states, at +3, +2, +1, 0, −1, −2 and −3, without the trapped one, the metastable (−1/−2) lies 2.10 eV above the valence-band top, and (+1/−2) lies 2.20 eV above the valence-band top."], "on_the_method": {"known_error": "This sort of defect wasn't checked systematically, but donors' levels deeper than 0.1 eV were 0.4 eV from measured ones on average, and anion vacancies' 0.6 eV; formation energies were 0.5 eV off for Schottky and Frenkel pairs, nearly all in halides, and a like calculation of neutral oxygen vacancies was 0.8 eV off."}}, "run_times": {"this_property": ["Our DFT code, r²SCAN single point (80 atoms, 3×3×3 k-mesh): 17 s on 16 vCPUs (AMD EPYC).", "Our DFT code, HSE06 single point (80 atoms, 2×2×2 k-mesh): 3.9 min on 32 vCPUs (AMD EPYC).", "Our DFT code, r²SCAN single point with band energies (80 atoms, 3×3×3 k-mesh, bands at 4 k-points): 20 s on 16 vCPUs (AMD EPYC).", "Our DFT code, r²SCAN DFPT Γ-point phonons, permittivity and Born charges with their ground state (80 atoms, 3×3×3 k-mesh, further k-points of its own for the field's response): 8.7 min on 16 vCPUs (AMD EPYC).", "pydefect, finite-size charge corrections, 58 runs: 2 to 4 s each on 4 vCPUs, summing to 2.3 min.", "Its runs, timed or not, include those on the perfect crystal, and any on an element, but not those behind its hull of competing phases."]}}